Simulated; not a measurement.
{"formula": "Sr2Cu5Ge3", "space_group": "Ibam", "property": "relaxed structure and formation energy", "method": {"name": "r²SCAN", "program": "dft", "known_error": "On alloys and other crystals with few anions or none in our tests, it missed measured formation enthalpies by 0.05 eV per atom and volumes by 1.5% on average. Its competing phases and elements may have used any of our builds. Put on one zero, their energies agreed within 0.13 meV per atom in nine of ten, but about one magnetic run in fifty ended in another state."}, "notes": ["A learned potential took the relaxation's first steps, and DFT finished it. No distortion of lower symmetry was looked for, except any that an order of spins or orbitals brings, so the crystal may be unstable against one.", "The hull is built from a list of measured and predicted phases of these elements, in the same method. Most of those were relaxed by a learned potential and then loosely by DFT, which in a few left the potential's cell as it was.", "In our tests the cohesive energies of 22 transition metals missed by 0.4 eV per atom on average, and a compound carries its elements' errors in proportion.", "The states at the Fermi level are averaged over about 0.1 eV.", "A label such as Cu1 counts that element's sites, in the structure's order.", "The formation energy is relative to fcc Sr (ferromagnetic in r²SCAN, unlike the real metal; the moments lower that metal by about 8 meV per Sr atom), fcc Cu and diamond Ge.", "Our list of phases has no other structure of this formula, so none was compared."], "structure": {"cell": {"a": 10.022, "b": 11.838, "c": 6.105}, "sites": [["Sr", "8j", 0.2445, 0.1243, 0], ["Cu", "4a", 0, 0, 0.25], ["Cu", "8g", 0, 0.2532, 0.25], ["Cu", "8j", 0.13, 0.3809, 0], ["Ge", "4b", 0.5, 0, 0.25], ["Ge", "8j", 0.1234, 0.8706, 0]], "relaxed_in": "r²SCAN", "before_relaxation": {"source": "a calculated one from the Alexandria database", "space_group": "Ibam", "cell": {"a": 10.123, "b": 11.948, "c": 6.165}, "sites": [["Sr", "8j", 0.2445, 0.1247, 0], ["Cu", "4a", 0, 0, 0.25], ["Cu", "8g", 0, 0.2538, 0.25], ["Cu", "8j", 0.1316, 0.3816, 0], ["Ge", "4b", 0.5, 0, 0.25], ["Ge", "8j", 0.1234, 0.8708, 0]]}}, "values": {"formation_energy_eV_per_atom": -0.281, "energy_above_hull_meV_per_atom": 89, "cohesive_energy_eV_per_atom": 3.75, "band_gap_eV": 0.0, "states_at_fermi_level_per_eV_per_atom": 0.36, "unenhanced_sommerfeld_coefficient_mJ_per_K2_per_mol_of_atoms": 0.86, "density_g_per_cm3": 6.52, "volume_Å3_per_atom": 18.1, "magnetic_order": "none", "dimensions_of_bonding": 3, "is_polar": false, "nearest_neighbours_Å": {"Cu–Ge": 2.45, "Sr–Cu": 3.14}, "neighbours": {"Sr": "10 Cu at 3.14 to 3.32 Å and 6 Ge at 3.20 to 3.32 Å [1 more Ge at 3.69 Å]", "Cu1": "4 Ge at 2.49 Å, 4 Cu (2 at 3.00 and 2 at 3.05 Å) and 4 Sr at 3.24 Å", "Cu2": "3 Ge (2 at 2.45 and 1 at 2.92 Å), 5 Cu (2 at 2.51, 1 at 3.00 and 2 at 3.05 Å) and 4 Sr (2 at 3.26 and 2 at 3.32 Å)", "Cu3": "3 Ge (2 at 2.45 and 1 at 2.47 Å), 2 Cu at 2.51 Å and 4 Sr (1 at 3.14, 1 at 3.25 and 2 at 3.30 Å)", "Ge1": "6 Cu (4 at 2.45 and 2 at 2.92 Å), 2 Ge at 3.05 Å and 4 Sr at 3.32 Å [distorted cuboctahedron]", "Ge2": "5 Cu (2 at 2.45, 1 at 2.47 and 2 at 2.49 Å) and 4 Sr (1 at 3.20, 1 at 3.24 and 2 at 3.29 Å) [1 more Sr at 3.69 Å]"}, "lowest_mixture_of_other_formulas": [{"formula": "Sr2CuGe3", "space_group": "Fmmm", "share_of_atoms": 0.6, "formation_energy_eV_per_atom": -0.617, "structure_is_from": "Alexandria"}, {"formula": "Cu", "share_of_atoms": 0.4}], "energy_above_that_mixture_meV_per_atom": 89}, "notes_on_the_results": {"notes": ["No lower state came from starting with parallel spins."]}, "run_times": {"relaxation_and_ground_state": ["The learned potential PET-MAD, first guess at the structure, which DFT may not use (20 atoms): 8 s on 4 vCPUs (Intel Xeon).", "r²SCAN single point, 2 runs (20 atoms): 16 s (96 k-points, light settings) and 43 s (32 k-points, spin-polarised) on 4 vCPUs (Intel Xeon).", "r²SCAN single point, 3 runs (20 atoms): from 8 s to 19 s (both of those: 96 k-points, spin-polarised, light settings) on 16 vCPUs, summing to 37 s.", "r²SCAN relaxation, 2 runs (20 atoms, 4 steps): 9 s (96 k-points) and 17 s (288 k-points) on 16 vCPUs (AMD EPYC).", "r²SCAN single point with band energies (20 atoms, 144 k-points, bands at 122 k-points): 61 s on 16 vCPUs (Intel Xeon).", "Together these used 38 vCPU-minutes."]}}